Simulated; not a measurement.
{"formula": "SrBiCuSe3", "space_group": "P2_1/m", "property": "vacancy", "of": {"defect": "Cu vacancy", "charge": 0}, "method": {"name": "r²SCAN+rVV10 supercell, relaxed in a fixed cell", "program": "dft", "known_error": "In 25 pure metals the vacancy's energy was 0.3 eV from the measured one on average and up to 1.1 eV off, and five vacancies other than O's in compounds with a gap were 0.2 to 1.1 eV too low; no alloy or metallic compound was checked, and of magnetic compounds only two oxides, whose O vacancies were 0.3 and 0.9 eV too high."}, "notes": ["It is in a supercell of 72 atoms that repeats every 11.0 Å.", "This functional tends to spread holes that may really be localised, with a distortion and a deep level, and no starting structure was made to localise a single one.", "Only the neutral defect was calculated, though in a crystal with a gap a charged one may cost less.", "The values leave out spin–orbit coupling.", "The remaining notes are on the crystal's structure and ground state.", "The ground state's two gaps alone don't show whether spin–orbit coupling has inverted the bands.", "r²SCAN+rVV10 puts Cu's and Ag's filled d levels too high, so such a compound's gap is typically 0.6 to 1.1 eV too narrow, and can close.", "With spin–orbit coupling a gap in r²SCAN+rVV10 is usually too narrow, unless the bands are inverted, so it needn't be nearer the real one than the gap without."], "caution": "Some of these results are doubtful; see the notes after them.", "structure": {"cell": {"a": 8.704, "b": 4.108, "c": 8.971, "beta": 102.7}, "sites": [["Sr", "2e", 0.1774, 0.25, 0.2408], ["Bi", "2e", 0.6671, 0.25, 0.1624], ["Cu", "2e", 0.0724, 0.25, 0.5751], ["Se", "2e", 0.1025, 0.25, 0.8668], ["Se", "2e", 0.5707, 0.25, 0.8261], ["Se", "2e", 0.7842, 0.25, 0.4894]], "relaxed_in": "r²SCAN+rVV10", "starting_structure": "a calculated one from the Alexandria database"}, "values": {"formation_energy_with_its_atom_put_in_its_element_eV": 0.14, "the_same_with_no_atom_moved_eV": 0.39, "element_as": "fcc Cu (space group Fm-3m)", "change_of_net_moment_muB": null}, "ground_state": {"method": "r²SCAN+rVV10", "program": "dft", "energy_above_hull_meV_per_atom": 25, "magnetic_order": "none"}, "notes_on_the_results": {"notes": ["Relaxing moves the nearest atoms: 4 Se by between 0.25 Å inwards and 0.15 Å outwards; 2 Cu by 0.04 Å inwards.", "It has no moment in this cell, where both spins share an odd number of electrons equally, though a lone vacancy would have at least one unpaired. The crystal's gap in r²SCAN+rVV10 is 0.94 eV, and the vacancy leaves 1.0 holes in the valence band or near it. Electrons or holes crowd the band of so small a cell, and an estimate of that, 0.09 eV, has been taken off the energy.", "A learned potential (PET-OMat) gave DFT its first guess, and found no other low minimum by pushing the atoms around this vacancy.", "The crystal lies above a mixture that has elemental Cu, so Cu's chemical potential in it may be above the element's, which would raise the energy by as much."]}, "run_times": {"this_property": ["The learned potential PET-OMat, relaxations of a supercell with a vacancy (71 atoms, 1 defect position): 44 s on 16 vCPUs (Intel Xeon).", "r²SCAN+rVV10 relaxation in a fixed cell, 2 runs (8 k-points, 5 steps): 44 s (72 atoms) and 75 s (71 atoms) on 16 vCPUs (AMD EPYC).", "r²SCAN+rVV10 single point, 5 runs: from 10 s (12 atoms, 144 k-points) to 2.3 min (71 atoms, 8 k-points, spin-polarised) on 16 vCPUs, summing to 5.1 min.", "r²SCAN+rVV10 single point (12 atoms, 48 k-points): 20 s on 4 vCPUs (Intel Xeon).", "Together these used 2.1 vCPU-hours.", "Its runs, timed or not, include those on the perfect crystal, but not any shared ones behind its element's energy."]}}